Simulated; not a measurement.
{"formula": "ZnSe2O5", "space_group": "Pbcn", "property": "point defect", "of": {"defect": "C on O's site", "site": ["O", "4c", 0, 0.4309, 0.25]}, "method": {"name": "r²SCAN supercell at one k-point, searched from several starting structures in PBEsol, relaxed in VASP, given its energies by single points in our DFT code, corrected for its size, and set against HSE06's band edges", "program": "VASP 6.6.1 for the supercells' structures, with our DFT code for their energies, our DFT code for the band edges and the permittivity, and pydefect 0.10.1 for the correction", "known_error": "Twenty-four acceptors' levels were 0.26 eV from measured ones on average, and mostly too deep; formation energies were 0.5 eV off for Schottky and Frenkel pairs, nearly all in halides, and a like calculation of neutral oxygen vacancies was 0.8 eV off. All those tests but the oxygen vacancies' had VASP's energies for the supercells, and not our DFT code's. The cells weren't relaxed again in our DFT code, which would usually change the energies only slightly. A capture's relaxation and emission peak are more sensitive to that."}, "notes": ["The remaining notes are on the crystal's structure and ground state.", "The gap in r²SCAN is typically 20 to 30% too narrow, by our tests."], "caution": "Some of these results are doubtful; see the notes after them.", "structure": {"cell": {"a": 6.801, "b": 10.436, "c": 6.055}, "sites": [["Zn", "4c", 0, 0.0597, 0.25], ["Se", "8d", 0.1319, 0.3453, 0.0296], ["O", "4c", 0, 0.4309, 0.25], ["O", "8d", 0.1579, 0.0668, 0.5448], ["O", "8d", 0.1951, 0.2097, 0.1569]], "relaxed_in": "r²SCAN", "starting_structure": "a calculated one from the Materials Project"}, "values": {"host_band_gap_eV": 4.41, "stable_charges": [4, 3, 2, 1, 0, -2], "further_charges_may_be_stable": true, "transition_levels": [{"charges": "+4/+3", "above_valence_band_eV": 0.73, "below_conduction_band_eV": 3.67}, {"charges": "+3/+2", "above_valence_band_eV": 0.92, "below_conduction_band_eV": 3.49}, {"charges": "+2/+1", "above_valence_band_eV": 1.44, "below_conduction_band_eV": 2.96}, {"charges": "+1/0", "above_valence_band_eV": 2.34, "below_conduction_band_eV": 2.07}, {"charges": "0/-2", "above_valence_band_eV": 2.39, "below_conduction_band_eV": 2.02}], "formation_energy_with_fermi_level_at_valence_band_top_eV": {"+4": null, "+3": 1.56, "+2": 2.48, "+1": 3.92, "0": 6.26, "-1": 8.85, "-2": 11.04}, "formation_energy_with_fermi_level_in_mid_gap_eV": 6.13, "growth_for_these_energies": {"chemical_potentials_from_elements_at_0_K_eV": {"C": -1.93, "O": -1.08}, "in_equilibrium_with": ["elemental Se", "solid ZnSeO₃ from the Materials Project", "solid CO₂ from the Materials Project"]}, "unpaired_electrons": {"+4": null, "+3": 1, "+2": 0, "+1": 1, "0": 0, "-2": 0}}, "ground_state": {"method": "r²SCAN", "program": "our DFT code", "energy_above_hull_meV_per_atom": 0, "magnetic_order": "none"}, "notes_on_the_results": {"notes": ["Charges from +4 to −2 were calculated, in a supercell of 128 atoms whose images lie 12.5 Å apart. There, at one mean-value k-point, away from Γ, VASP relaxed 26 defect structures with PBEsol, and then, with r²SCAN, the best at each charge that the defect held. A relaxation stops, often at its first step in the second functional, once it is predicted to gain under 4 meV more in the first or 8 meV in the second, and that gain is counted. One that runs out of steps may have up to 50 meV left. The size correction (after Kumagai and Oba) uses a static permittivity of 9.5 to 15.0 by axis. Of three sites it is on the one that is lowest at a charge of −2, by 0.02 and 0.35 eV in PBEsol. Its other charges were started only there, and on another site its levels may differ.", "Aligned by the mean electrostatic potential, HSE06's valence-band top lies 0.54 eV below r²SCAN's, and its conduction-band bottom 0.36 eV above r²SCAN's, whose gap is 3.50 eV with the supercell's settings. Unless it is said below, a deep level stays put while those edges move, so its depth changes by that edge's shift.", "The formation energies and levels are from single points in our DFT code with r²SCAN, at the same k-point, on the structures that VASP relaxed: the perfect cell's and the defect's at charges of +4, +3, +2, +1, 0, −1 and −2. The elements' energies are our DFT code's too, as the chemical potentials are. The structures, the spins, the orbitals that decide which states count and the relaxation that follows a capture are VASP's. So are r²SCAN's own gap and band edges above, and the energy by which the perfect crystal traps a carrier, which therefore compares only roughly with the energies here.", "The level (0/−2) takes more than one electron at once (negative U), and there the charge −1 lies 0.19 eV higher.", "At a charge of −2, it has 1 O at 1.29 Å and 1 Se at 1.97 Å, where O had 2 Se at 1.84 Å (of which 1 Se is now 2.16 Å away), and lies 0.6 Å off the site, and one O atom has moved 1.9 Å off its site. At a charge of 0, it has 1 O at 1.24 Å and 1 Se at 1.81 Å, where O had 2 Se at 1.84 Å (of which 1 Se is now 4.09 Å away), and lies 1.5 Å off the site, and one Se atom has moved 1.1 Å off its site. At a charge of +1, with one unpaired electron and 54% of the atoms' spin on one Se, it has 1 O at 1.20 Å, where O had 2 Se at 1.84 Å (of which 2 Se are now 2.07 to 2.16 Å away), and lies 0.6 Å off the site, and one O atom has moved 1.6 Å towards the defect's site. At a charge of +2, it has 1 O at 1.18 Å, where O had 2 Se at 1.84 Å (of which 2 Se are now 2.15 to 2.36 Å away), and lies 0.9 Å off the site, and one Se atom has moved 1.2 Å away from the defect's site. At a charge of +3, with one unpaired electron and 77% of the atoms' spin on one Se and one O, it has 1 O at 1.14 Å, where O had 2 Se at 1.84 Å (of which 2 Se are now 2.65 to 3.03 Å away), and lies 1.0 Å off the site, and one Se atom has moved 1.4 Å away from the defect's site.", "By these energies the crystal can't form from O₂ at 1000 K and 1 bar (−1.10 eV for O), so the growth that needs the least of that gas is taken, whether or not it is the best.", "The size correction reaches 1.9 eV, so the energy at a charge of +4 is less sure. The charge +3 is stable by only 0.09 eV, which is within this method's error, so it may not be stable at all. Its structure at a charge of +4 isn't described here, and may differ by bonds that are broken or made. No charge more positive than +4 was calculated, though it may reach one, so a level may be missing, and the formation energy too high. Only the nearest neighbours are listed, so longer bonds may be left out. HSE06 often makes so wide a gap too narrow, by a few tenths of an eV or, in the widest, by over 2 eV, so levels may lie further from one edge or both than is given, and one just inside the true gap may be missed. The edges' error also passes into the formation energies of charged states, and of those with a shallow or localised carrier.", "At one or more charges, the potentials at the distant atoms, on which the correction for the supercell's size is aligned, disagree among themselves. So that correction is unusually uncertain there, and the values that it's likeliest to spoil aren't given.", "With two or more holes, this defect may have a lower structure than the search found, since the atoms around it can then bond or move in more ways than were tried. So the values that this is likeliest to change aren't given, and the others are for the structures that were found."]}, "run_times": {"this_property": ["Our DFT code, r²SCAN single point (32 atoms, 24 k-points): 18 s on 4 vCPUs (AMD EPYC).", "Our DFT code, HSE06 single point with band energies (32 atoms, 18 k-points, bands at 1 k-point): 2.3 min on 16 vCPUs (AMD EPYC).", "Our DFT code, r²SCAN single point with band energies (32 atoms, 75 k-points, bands at 4 k-points): 12 s on 16 vCPUs (AMD EPYC).", "Our DFT code, r²SCAN DFPT Γ-point phonons, permittivity and Born charges with their ground state (32 atoms, 24 k-points, further k-points of its own for the field's response): 1.7 min on 16 vCPUs (AMD EPYC).", "pydefect, finite-size charge corrections, 30 runs: 2 to 3 s each on 4 vCPUs, summing to 71 s.", "Our DFT code, r²SCAN single point, 8 runs (128 atoms, 1 k-point): from 74 s (charged cell) to 6.6 min (spin-polarised, charged cell) on 4 vCPUs (Intel Xeon), summing to 24 min.", "Its runs, timed or not, include those on the perfect crystal, and any on an element, but not those behind its hull of competing phases."]}}